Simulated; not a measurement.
{"formula": "Ti2CoAs", "space_group": "P2_1/m", "property": "magnetic moments under pressure", "method": {"name": "r²SCAN, from cells of slightly less and more volume with the shape and atoms relaxed, at 0 K", "program": "dft", "known_error": "In our tests of r²SCAN on three strongly magnetic metals, the net moment's fall with pressure was within 12% of the measured one in two of them, but three times too small in YFe₂, and in 29 crystals whose d ln m/d ln V was 1 or more, another meta-GGA found no magnetic order in half, and typically differed by a factor of two in the rest."}, "notes": ["The remaining notes are on the crystal's structure and ground state.", "r²SCAN puts the magnetic metals Cr, Fe and Co too low in energy beside many of their compounds, so one that has been made can seem unstable, most of all where that element is among its competing phases."], "caution": "Some of these results are doubtful; see the notes after them.", "structure": {"cell": {"a": 5.013, "b": 3.542, "c": 7.044, "beta": 109.05}, "sites": [["Ti", "2e", 0.1866, 0.25, 0.4112], ["Ti", "2e", 0.7445, 0.25, 0.9414], ["Co", "2e", 0.1206, 0.25, 0.7923], ["As", "2e", 0.6216, 0.25, 0.2905]], "relaxed_in": "r²SCAN", "starting_structure": "a calculated one from the Alexandria database"}, "values": {"log_moment_slope_with_log_volume": null, "hydrostatic_bulk_modulus_GPa": 144}, "ground_state": {"method": "r²SCAN", "program": "dft", "energy_above_hull_meV_per_atom": 113, "magnetic_order": "antiferromagnetic", "kind_of_order_is_decided_in_this_method": false}, "notes_on_the_results": {"notes": ["With 2% less and more volume (steps of 0.02 in ln V), and the shape and atoms relaxed, in the same magnetic order, the pressure changes by +2.99 and −2.76 GPa, which is a bulk modulus of 144 GPa. Each 1% of volume changes a by 0.29%, b by 0.26% and c by 0.37%, and the angles too.", "The integral of the spin density's size, which is 0.17 μB per atom, changes by −74.72% when squeezed and by +36.68% when stretched. Those make no single slope, as where the spin state changes. The squeezed side alone gives a d ln m/d ln V of 37.36 and the stretched side 18.34, and neither counts as a result.", "The remaining notes are on the crystal's structure and ground state.", "The magnetic order is undecided, since the lowest states are too close to rank with confidence. DFT often gives a metal weak moments that the real one lacks, so this one's may not be real."]}, "run_times": {"this_property": ["r²SCAN relaxation in a fixed cell, 10 runs (16 atoms, 384 k-points, spin-polarised): from 89 s (4 steps) to 5.9 min (3 steps) on 16 vCPUs, summing to 30 min."]}}